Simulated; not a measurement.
{"formula": "RbAuThSe3", "space_group": "Cmcm", "property": "spin–orbit splittings at the band edges", "method": {"name": "r²SCAN with spin–orbit coupling", "program": "dft", "known_error": "In our tests on 11 semiconductors with no atom heavier than tellurium, r²SCAN's split-off energies were typically 5% under the measured ones (in Carrier and Wei, arXiv:cond-mat/0403409), while its gaps are usually too narrow, and its spin splittings have had only one test against measurement (Sakano et al., arXiv:1205.3005)."}, "notes": ["The bands, and so the gap, were made self-consistent with spin–orbit coupling, with no atom moved.", "The crystal has an inversion, which with time reversal keeps every level twofold, so no band's spins are split.", "The remaining notes are on the crystal's structure and ground state.", "The gap in r²SCAN+rVV10 is typically 20 to 30% too narrow, by our tests."], "structure": {"cell": {"a": 4.265, "b": 14.962, "c": 10.905}, "sites": [["Rb", "4c", 0, 0.2512, 0.25], ["Au", "4c", 0, 0.5397, 0.25], ["Th", "4a", 0, 0, 0], ["Se", "4c", 0, 0.9296, 0.25], ["Se", "8f", 0, 0.3693, 0.548]], "relaxed_in": "r²SCAN+rVV10", "starting_structure": "a calculated one from the Open Quantum Materials Database"}, "values": {"r²SCAN_gap_without_the_coupling_eV": 2.01, "r²SCAN_gap_with_the_coupling_eV": 1.95, "valence_top_at": "Γ", "conduction_bottom_at": "Γ", "valence_spin_splitting_meV": 0, "valence_spin_splitting_coefficient_α_eV_Å": 0, "conduction_spin_splitting_meV": 0, "conduction_spin_splitting_coefficient_α_eV_Å": 0}, "ground_state": {"method": "r²SCAN+rVV10", "program": "dft", "energy_above_hull_meV_per_atom": 0, "magnetic_order": "none"}, "notes_on_the_results": {"notes": ["Without the coupling, neither edge is a threefold level that lies clear of the other bands, so no split-off energy is given."]}, "run_times": {"this_property": ["r²SCAN single point, 2 runs (12 atoms): 26 s (48 k-points) and 45 s (120 k-points) on 4 vCPUs (Intel Xeon).", "r²SCAN single point with band energies (12 atoms, 48 k-points, bands at 52 k-points): 15 s on 16 vCPUs (Intel Xeon).", "r²SCAN single point with band energies (12 atoms, 48 k-points, bands at 4 k-points): 28 s on 4 vCPUs (Intel Xeon).", "r²SCAN+SOC single point with band energies (12 atoms, 48 k-points, with a search for the band edges over many further k-points): 67 s on 16 vCPUs (Intel Xeon).", "Together these used 28 vCPU-minutes."]}}